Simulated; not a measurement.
{"formula": "CsSnSbI6", "space_group": "P312", "property": "Bader charges", "method": {"name": "r²SCAN+rVV10, with Bader's analysis of the density", "program": "our DFT code", "known_error": "In our tests on over 100 crystals, our DFT code's and VASP's mean charges of an element differed by 0.01 e in the median, and by about 0.3 e at most, in perchlorates, where our DFT code's match a calculation with all the electrons."}, "notes": ["A Bader charge is not an oxidation state: in a salt it's usually smaller, and in an alloy it also counts how the atoms share the space.", "Our own script averages the atoms' charges, and gives any maximum of the density on a bond between two like atoms of a non-metal or metalloid to those atoms.", "The values leave out spin–orbit coupling.", "The remaining notes are on the crystal's structure and ground state.", "The gap of a halide in r²SCAN+rVV10 is typically 25 to 35% too narrow, by our tests.", "With spin–orbit coupling a gap in r²SCAN+rVV10 is usually too narrow, so it needn't be nearer the real one than the gap without."], "values": {"mean_charges_e": {"Cs": 0.83, "Sn": 1.0, "Sb": 1.09, "I": -0.49}, "mean_basin_volumes_Å3": {"Cs": 41.6, "Sn": 25.4, "Sb": 23.5, "I": 54.6}}, "structure": {"cell": {"a": 8.015, "c": 7.981}, "sites": [["Cs", "1a", 0, 0, 0], ["Sn", "1d", "1/3", "2/3", 0.5], ["Sb", "1f", "2/3", "1/3", 0.5], ["I", "6l", 0.3876, 0.0128, 0.7299]], "relaxed_in": "r²SCAN+rVV10", "starting_structure": "a calculated one from the Alexandria database"}, "ground_state": {"method": "r²SCAN+rVV10", "program": "our DFT code", "energy_above_hull_meV_per_atom": 70, "magnetic_order": "none"}, "notes_on_the_results": {"notes": ["The basins leave out 6% of the cell, where the density is under 0.001 electrons per bohr³."]}, "run_times": {"this_property": ["Our DFT code, r²SCAN+rVV10 single point with Bader charges (9 atoms, 5×5×5 k-mesh): 46 s on 4 vCPUs (Intel Xeon)."]}}